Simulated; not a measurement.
{"formula": "KBaB5O9", "space_group": "P2_1/c", "property": "relaxed structure and ground state", "method": {"name": "optB86b-vdW", "program": "VASP 6.6.1", "in_general": "The crystal is relaxed with density functional theory in VASP, a plane-wave PAW code, using optB86b-vdW, a nonlocal van der Waals functional, with spin. DFT starts from a learned potential's guess (PET-MAD or PET-OMat) where that lies near the starting structure, and from the starting structure too where the guess goes far. A few collinear magnetic orders are tried wherever a moment survives, and the relaxation keeps the starting symmetry unless such an order lowers it. All this is at 0 K, for perfectly ordered crystals, without zero-point energy, spin–orbit coupling or a Hubbard U. VASP gives the energies, forces and stresses, and our own optimiser moves the atoms and the cell, with the stress corrected for the finite cutoff."}, "values": {"volume_Å3_per_atom": 12.29, "density_g_per_cm3": 3.16, "formation_energy_eV_per_atom": -2.679, "band_gap_eV": 5.14, "least_direct_gap_eV": 5.15, "magnetic_order": "none"}, "structure": {"cell": {"a": 6.7, "b": 14.465, "c": 8.391, "beta": 104.66}, "sites": [["K", "4e", 0.0354, 0.0865, 0.347], ["Ba", "4e", 0.4045, 0.7266, 0.4358], ["B", "4e", 0.0494, 0.1501, 0.8704], ["B", "4e", 0.0878, 0.2452, 0.6285], ["B", "4e", 0.2937, 0.5584, 0.7228], ["B", "4e", 0.335, 0.1145, 0.7353], ["B", "4e", 0.4186, 0.5494, 0.1699], ["O", "4e", 0.011, 0.181, 0.0289], ["O", "4e", 0.0139, 0.7283, 0.7506], ["O", "4e", 0.0864, 0.5697, 0.6876], ["O", "4e", 0.2502, 0.1907, 0.6112], ["O", "4e", 0.2647, 0.1271, 0.8835], ["O", "4e", 0.2822, 0.0252, 0.653], ["O", "4e", 0.3563, 0.6371, 0.1378], ["O", "4e", 0.3689, 0.0297, 0.2695], ["O", "4e", 0.4325, 0.6295, 0.7197]], "relaxed_in": "optB86b-vdW", "starting_structure": "a measured one from the Crystallography Open Database", "before_relaxation": {"space_group": "P2_1/c", "cell": {"a": 6.668, "b": 14.511, "c": 8.419, "beta": 105.09}, "sites": [["K", "4e", 0.0321, 0.0855, 0.3367], ["Ba", "4e", 0.4094, 0.7298, 0.4426], ["B", "4e", 0.044, 0.1542, 0.8642], ["B", "4e", 0.084, 0.2439, 0.6209], ["B", "4e", 0.295, 0.5611, 0.7278], ["B", "4e", 0.335, 0.1143, 0.7321], ["B", "4e", 0.42, 0.5474, 0.1748], ["O", "4e", 0.0111, 0.1848, 0.0195], ["O", "4e", 0.0153, 0.7304, 0.7581], ["O", "4e", 0.0897, 0.5746, 0.6933], ["O", "4e", 0.2464, 0.1877, 0.6057], ["O", "4e", 0.2609, 0.1304, 0.878], ["O", "4e", 0.2828, 0.0259, 0.6571], ["O", "4e", 0.362, 0.6354, 0.1487], ["O", "4e", 0.3672, 0.0254, 0.271], ["O", "4e", 0.4356, 0.6317, 0.7207]]}}, "measured": ["Measured at an unlisted temperature: a = 6.668 Å, b = 14.511 Å, c = 8.419 Å and β = 105.09° (Mutailipu et al., Inorganic Chemistry, 2016; COD 4348978). The relaxed volume is the same. In the measured cell, the relaxed fractional coordinates put every atom within 0.10 Å of its measured place."], "notes_on_the_results": {"notes": ["Relaxed KBaB₅O₉: space group P2_1/c, 64 atoms in the primitive cell, 12.29 Å³ per atom, 3.16 g/cm³", "Neighbours: K has 8 O at 2.61 to 2.97 Å. Ba has 8 O at 2.67 to 2.95 Å [distorted BaO₈ hexagonal bipyramid]. B1 and B4 have 4 O at 1.45 to 1.52 Å. B2, B3 and B5 have 3 O at 1.34 to 1.41 Å. O1, O2 and O4 have 2 B at 1.37 to 1.52 Å (121 to 131° apart), 1 Ba at 2.72 to 2.95 Å and 1 K at 2.76 to 2.97 Å. O3 and O8 have 2 B at 1.35 to 1.48 Å (123 to 133° apart) and 1 K at 2.61 to 2.69 Å. O5 has 2 B at 1.45 and 1.46 Å (120° apart) and 1 Ba at 2.75 Å. O6 has 2 B at 1.40 and 1.47 Å (124° apart) and 2 K at 2.67 and 2.82 Å. O7 has 1 B at 1.34 Å, 2 Ba at 2.67 and 2.76 Å and 1 K at 2.76 Å. O9 has 2 B at 1.39 and 1.52 Å (122° apart) and 2 Ba at 2.73 and 2.80 Å. The shortest K–B distance is 3.06 Å, Ba–B 3.23 Å, K–K 3.70 Å and K–Ba 3.86 Å.", "Formation energy: −2.679 eV per atom, from bcc K (space group Im-3m), bcc Ba (space group Im-3m), α-rhombohedral B (space group R-3m) and O₂ molecules.", "Magnetism: no moments survive from a start with parallel spins.", "Band gap (optB86b-vdW): 5.14 eV, indirect, from a point near k = (0.22, 0, 0.11) to Γ. At their nearest, the two edges' k-points lie 0.25 Å⁻¹ apart. The least direct gap is 5.15 eV, at Γ. Here k is in the reciprocal axes of the conventional cell."]}, "run_times": {"this_calculation": ["The learned potential PET-MAD, first guess at the structure, which DFT may not use (64 atoms): 30 s on 4 vCPUs (AMD EPYC).", "VASP, optB86b-vdW single point, 2 runs (64 atoms): 12 min (8 k-points, spin-polarised, light settings) and 17 min (24 k-points) on 32 vCPUs (Intel Xeon).", "The learned potential PET-OMat, finite-difference Hessian to precondition DFT's relaxation (64 atoms): 30 s on 4 vCPUs (AMD EPYC).", "VASP, optB86b-vdW relaxation (64 atoms, 8 k-points, 4 steps): 26 min on 32 vCPUs (Intel Xeon).", "VASP, optB86b-vdW single point with band energies (64 atoms, 12 k-points, bands at 62 k-points): 26 min on 32 vCPUs (AMD EPYC).", "Together these used 43 vCPU-hours."]}}